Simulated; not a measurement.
{"formula": "Mg3CdTe4", "space_group": "P-4m2", "property": "point defect", "of": {"defect": "Co on Mg's site", "site": ["Mg", "2f", 0.5, 0.5, 0.2484]}, "method": {"name": "r²SCAN+rVV10 supercell at one k-point, searched from several starting structures in PBEsol, corrected for its size, and set against HSE06's band edges", "program": "VASP 6.6.1, with our DFT code for the band edges and the permittivity, and pydefect 0.10.1 for the correction", "known_error": "Twenty-nine levels of Ti to Cu, nearly all in tetrahedral semiconductors, were 0.2 eV from measured ones on average, but both in gaps of over 3.5 eV were 0.8 too high; formation energies were 0.5 eV off for Schottky and Frenkel pairs, nearly all in halides, and a like calculation of neutral oxygen vacancies was 0.8 eV off."}, "notes": ["Charges from +3 to −3 were calculated, in a supercell of 48 atoms whose images lie 10.2 Å apart. There, at one mean-value k-point, away from Γ, VASP relaxed 33 defect structures with PBEsol, and then, with r²SCAN+rVV10, the best at each charge that the defect held. A relaxation stops, often at its first step in the second functional, once it is predicted to gain under 4 meV more in the first or 8 meV in the second, and that gain is counted. One that runs out of steps may have up to 50 meV left. The size correction (after Kumagai and Oba) uses a static permittivity of 7.8 to 7.9 by axis. Of two sites it is on the one that is lowest at a charge of +1, by 0.22 eV in PBEsol. Its other charges were started only there, and on another site its levels may differ.", "Where Co has a partly filled d or f shell, its levels are less sure, since r²SCAN misplaces such a shell.", "The remaining notes are on the crystal's structure and ground state.", "The gap in r²SCAN+rVV10 is typically 20 to 30% too narrow, by our tests.", "With spin–orbit coupling a gap in r²SCAN+rVV10 is usually too narrow, so it needn't be nearer the real one than the gap without."], "caution": "Some of these results are doubtful; see the notes after them.", "structure": {"cell": {"a": 4.571, "c": 12.894}, "sites": [["Mg", "1a", 0, 0, 0], ["Mg", "2f", 0.5, 0.5, 0.2484], ["Cd", "1d", 0, 0, 0.5], ["Te", "2g", 0, 0.5, 0.1243], ["Te", "2g", 0, 0.5, 0.6285]], "relaxed_in": "r²SCAN+rVV10", "starting_structure": "a calculated one, made by putting other elements into a structure from the Materials Project or the Crystallography Open Database and relaxing it with the learned potential PET-OMat"}, "values": {"host_band_gap_eV": 2.77, "stable_charges": [1, 0, -1], "transition_levels": [{"charges": "+1/0", "above_valence_band_eV": 0.04, "below_conduction_band_eV": 2.73}, {"charges": "0/-1", "above_valence_band_eV": 2.07, "below_conduction_band_eV": 0.7}], "formation_energy_with_fermi_level_at_valence_band_top_eV": {"+2": 0.97, "+1": 0.52, "0": 0.57, "-1": 2.64}, "formation_energy_with_fermi_level_in_mid_gap_eV": 0.57, "growth_for_these_energies": {"favours_the_defect": "most", "chemical_potentials_from_elements_at_0_K_eV": {"Co": 0.0, "Mg": -1.77}, "in_equilibrium_with": ["elemental Co", "solid CdTe from the Materials Project", "solid CoTe₂ from the Materials Project"]}, "unpaired_electrons": {"+1": 4, "0": 3, "-1": 2}, "capture_of_a_carrier": {"charge_before": -1, "captures": "hole", "zero_phonon_line_eV": 2.07, "relaxation_energy_eV": 0.19, "mean_phonon_energy_meV": 22, "huang_rhys_factor": 8.7, "classical_barrier_to_nonradiative_capture_eV": 4.64, "emission_peak_if_radiative_eV": 1.88, "emission_width_at_300_K_eV": 0.24}}, "ground_state": {"method": "r²SCAN+rVV10", "program": "our DFT code", "energy_above_hull_meV_per_atom": 2, "magnetic_order": "none"}, "notes_on_the_results": {"notes": ["Aligned by the mean electrostatic potential, HSE06's valence-band top lies 0.27 eV below r²SCAN+rVV10's, and its conduction-band bottom 0.06 eV above r²SCAN+rVV10's, whose gap is 2.44 eV with the supercell's settings. These values leave out spin–orbit coupling, which narrows the ground state's gap by 0.25 eV. Unless it is said below, a deep level stays put while those edges move, so its depth changes by that edge's shift.", "At a charge of +1, with four unpaired electrons and 76% of the atoms' spin on one Co, it has 4 Te at 2.58 Å, where Mg had 4 Te at 2.79 Å. At a charge of 0, with three unpaired electrons and 91% of the atoms' spin on one Co, it has 4 Te at 2.62 Å, where Mg had 4 Te at 2.79 Å. At a charge of −1, with two unpaired electrons and 98% of the atoms' spin on one Co, it has 4 Te at 2.61 to 2.64 Å, where Mg had 4 Te at 2.79 Å.", "These energies put the crystal 2 meV per atom above its competing phases of other formulas, which is within the functional's error, so it is taken as level with them, which narrows the chemical potentials' range or fixes them.", "At a charge of −1 the defect can capture a hole from the valence-band top, which frees 2.07 eV. The atoms then move, by 2.9 amu^½ Å in mass-weighted distance, and give 0.19 eV to phonons, so the emission peaks at 1.88 eV. Of that relaxation, 0.09 eV is the correction for the cell's size, mostly for the ions' polarisation beyond it. The motion and its forces are only those within the cell. By the forces that set off that motion, the phonons' mean energy is 22 meV, and so the Huang–Rhys factor is 8.7. That makes the band 0.15 eV wide at half its height in the cold, and 0.24 eV at 300 K. The two states' parabolas cross 4.6 eV up, which is the classical barrier to capture without light. Any error in HSE06's gap passes into these energies. Stiff modes rule the phonons' mean energy, so the Huang–Rhys factor is a lower bound. This isn't the light of a transition within Co's own d or f shells, which wasn't calculated. In our tests in GaN, this method's emission peaks were 0.15 to 0.9 eV too low.", "With the Fermi level at the valence-band top, the formation energy is 1.65 eV at a charge of +3, 6.45 eV at −2 and 10.84 eV at −3. By these runs those charges are never stable, and in a larger cell the defect may not keep them.", "With the Fermi level less than 0.13 eV below the conduction-band bottom its energy is below zero, so it would form until it had pushed the Fermi level back.", "At a charge of +2, where it isn't stable, the last carriers may be the band's own, which only so small a cell holds near the defect. The level (+1/0) lies inside r²SCAN's own valence band, and would leave the gap if it moved with that edge to HSE06's. The level (+1/0) lies so near the valence-band top that the charge +1 may not be stable. Only the nearest neighbours are listed, so longer bonds may be left out. HSE06 often makes so wide a gap too narrow, by a few tenths of an eV or, in the widest, by over 2 eV, so levels may lie further from one edge or both than is given, and one just inside the true gap may be missed. The edges' error also passes into the formation energies of charged states, and of those with a shallow or localised carrier."]}, "run_times": {"this_property": ["Our DFT code, r²SCAN single point, 2 runs (8 atoms): 7 s (32 k-points) and 13 s (128 k-points) on 4 vCPUs (Intel Xeon).", "Our DFT code, r²SCAN single point with band energies, 3 runs (8 atoms): from 9 s (32 k-points, bands at 3 k-points) to 15 s (147 k-points, bands at 4 k-points) on 4 vCPUs, summing to 38 s.", "Our DFT code, HSE06 single point with band energies (8 atoms, 36 k-points, bands at 2 k-points): 54 s on 16 vCPUs (AMD EPYC).", "Our DFT code, r²SCAN DFPT Γ-point phonons, permittivity and Born charges with their ground state (8 atoms, 72 k-points, further k-points of its own for the field's response): 49 s on 16 vCPUs (AMD EPYC).", "pydefect, finite-size charge corrections, 40 runs: 2 to 3 s each on 4 vCPUs (AMD EPYC), summing to 83 s.", "Its runs, timed or not, include those on the perfect crystal, and any on an element, but not those behind its hull of competing phases."]}}